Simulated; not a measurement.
{"step": "HI* + O* → OH* + I*", "face": "PtSi(011)", "about": "Part of a network of reactions for the thermal atomic layer deposition of PtSi on itself. The slab was cut from the crystal at rev-vdW-DF2's lattice (a = 5.657, b = 3.626, c = 5.967 Å), and is 8.2 Å thick, with its lowest 50% of atoms held and Si outermost. In rev-vdW-DF2 it had the lowest surface energy of 37 endings of 9 low-index faces that aren't polar, each in its smallest cell, at chemical potentials midway between those of the film's equilibria with its two neighbouring solids. In rev-vdW-DF2's tests of this slab with Cl, CO and an adatom, a finer k-mesh than the energies' moved an energy of adsorption by up to 0.02 eV (1.4%), and more held layers by 0.11 eV (9.7%), where the percentages are of those energies' mean size.", "method": "Plane-wave PAW DFT in our DFT code. rev-vdW-DF2 made the structures and vibrations, from starts that learned potentials proposed, and r²SCAN+rVV10, optB88-vdW and RPBE are single points on those structures. optB88-vdW is close kin to rev-vdW-DF2, so their agreement shows little, and RPBE has no dispersion, so it binds large fragments too weakly. A star marks what is adsorbed. Each fragment is alone in its cell on a clean face, where a film that grows is crowded and rough. Energies are electronic, with no zero-point energy unless they say so. The slab is Pt48Si48, with its lowest 48 atoms held, in a cell of 1.58 nm² by 25 Å, with a dipole correction. Its k-mesh is 2×2 shifted for structures and 2×2 shifted for energies, which are extrapolated from a Gaussian smearing of 0.2 eV. Each energy had a search for lower electronic states. rev-vdW-DF2's also tested for a magnet, and the other methods have spin only where it found one. Wavenumbers are with the slab held still, so by the reduced mass the stretch of a bond to one of its atoms is too low, by up to about half where that atom is much the lighter. Reactants and products are each at their lowest found, and apart, from runs that aren't among those timed here. Atoms count as bonded within 1.22 times the sum of their covalent radii plus 0.1 Å, and hollows of different stacking aren't told apart.", "search": "The learned potential PET-MAD began 36 scans and 80 guesses with the bonds half made, and refined the lowest, which it also tried at 24 other places. Another learned potential climbed from 32 copies of the lowest tops. DFT tried 2 of the lowest paths, and a lower one may exist. Moves between sites and conformers are taken to be faster than the step. One calculator jumped between all these structures, which is the likely cause of any warning on its trajectory's energy.", "known_errors": ["Against 15 barriers of small molecules on Ru, Rh, Ir and NiAl, derived from measurements (three are those of functionals that match molecular beams, one of them RPBE), the mean absolute error was 0.41 eV (46% of the mean size) in rev-vdW-DF2, 0.50 (55%) in r²SCAN+rVV10, 0.35 (39%) in optB88-vdW and 0.16 (18%) in RPBE. On average rev-vdW-DF2 put the 7 from the gas 0.56 eV (77%) too low, the 5 splittings on the surface 0.29 eV (31%) too low and the 3 recombinations 0.28 eV (22%) too high. In rev-vdW-DF2, 29 differences between them of over 0.2 eV (0.87 on average) were 58% off, and 86% had the right sign. So rev-vdW-DF2 missed our pass mark (0.2 eV and 25%, with differences under 50% off and 85% right in sign). RPBE met it. Trends between faces are barely tested. No measured case had a halogen, a precursor or a large ligand, or was on Mo or a silicide.", "A random 162 steps were searched again on PET-MAD alone, about three times as hard and from another seed. In rev-vdW-DF2 its top was over 0.1 eV lower (about 14% of a typical barrier) in 24, and that much higher in 11. Only 10 of the lower ones were converged saddles that lead to the products, and those were at most 0.5 eV lower.", "As a test of the program alone, VASP made r²SCAN+rVV10 single points on the same structures for 1099 steps of smaller fragments without spin. Its barriers differed from our DFT code's by a mean 0.004 eV (0.6% of their mean size), and by at most 0.03."], "outcome": "The top is a saddle that was converged on DFT's forces, with a negative curvature along its mode. DFT relaxations from its two sides gave the structures before and after it. Those could stop at 0.05 eV/Å, so either may be a shelf and no true minimum.", "top_above_the_reactants_eV": {"rev-vdW-DF2": -0.03, "r²SCAN+rVV10": -0.02, "optB88-vdW": 0.0, "RPBE": 0.08, "range": "0.11 eV, of values near zero (0.03 eV without RPBE)"}, "reaction_energy_eV": {"rev-vdW-DF2": -2.38, "r²SCAN+rVV10": -2.67, "optB88-vdW": -2.26, "RPBE": -2.47, "range": "0.41 eV, 17% of their mean size (0.41 eV without RPBE)", "signs": "agree"}, "rates": {"about": "By transition-state theory, at kT/h over the highest in free energy of the top and the two sides, with no tunnelling, diffusion or count of equivalent paths. Where two fragments meet, a constant is per site, and is to be multiplied by both coverages. The adsorbate's atoms vibrate harmonically on a rigid slab, with imaginary modes and those under 50 cm⁻¹ raised to that, which understates the entropy of what is loosely bound.", "°C": [200, 300, 400], "forward": {"rev-vdW-DF2_zero_point_change_to_the_top_eV": 0.0, "rev-vdW-DF2_prefactor_over_the_top_at_300_°C_per_s": "3.9e+11", "log10_rate_constant_per_s": {"rev-vdW-DF2": [12.0, 11.9, 11.8], "r²SCAN+rVV10": [11.9, 11.8, 11.7], "optB88-vdW": [11.7, 11.6, 11.6], "RPBE": [10.9, 11.0, 11.0], "range": [1.1, 0.9, 0.8], "range_without_RPBE": [0.3, 0.3, 0.2]}}, "backward": {"rev-vdW-DF2_zero_point_change_to_the_top_eV": -0.12, "rev-vdW-DF2_prefactor_over_the_top_at_300_°C_per_s": "6.5e+11", "log10_rate_constant_per_s": {"rev-vdW-DF2": [-11.9, -7.8, -4.9], "r²SCAN+rVV10": [-15.1, -10.4, -7.1], "optB88-vdW": [-11.0, -7.0, -4.2], "RPBE": [-14.0, -9.5, -6.4], "range": [4.1, 3.4, 2.9], "range_without_RPBE": [4.1, 3.4, 2.9]}}}, "in_rev-vdW-DF2": {"apart": {"HI*": "no bond to the slab", "O*": "O to 2 Si", "I*": "I to 1 Si", "OH*": "O to 1 Si"}, "along_the_path": {"before": {"eV_against_the_top_on_the_structures_mesh": -0.01, "parting_I1–H2_Å": 1.66, "forming_H2–O3_Å": 1.9, "bonded": "O to 2 Si"}, "top": {"eV_against_the_top_on_the_structures_mesh": 0.0, "parting_I1–H2_Å": 1.7, "forming_H2–O3_Å": 1.63, "bonded": "O to 2 Si"}, "after": {"eV_against_the_top_on_the_structures_mesh": -2.36, "parting_I1–H2_Å": 4.48, "forming_H2–O3_Å": 0.97, "bonded": "I to 1 Si; O to 1 Si"}}, "at_the_top": {"bonds_to_the_slab_Å": {"O3–Si(s)": [1.69, 1.82]}, "own_bonds_Å": {"I1–H2": 1.7}, "bader_charge_e": -1.51, "bader_charges_e": {"I1": -0.11, "H2": 0.14, "O3": -1.54}, "work_function_eV": {"clean": 5.07, "with_it": 5.19}, "largest_move_of_a_slab_atom_Å": 1.47, "wavenumbers_cm-1": "33i 15 44 195 368 549 563 631 1465", "structure_Å": "I1 0.00 0.00 2.65; H2 -1.48 0.60 2.05; O3 -2.77 1.34 1.38; Si(s) -2.32 3.00 0.80; Si(s) -3.33 0.81 -0.12"}}, "notes_on_the_results": {"doubts": ["O* moves an atom of the slab by 1.6 Å, so it doesn't simply lie on the face as that was cut.", "The top moves an atom of the slab by 1.47 Å, so it doesn't simply lie on the face as that was cut."]}, "run_times": ["a search for a fragment's poses with the learned potential PET-MAD (98 atoms): 168 s on 16 vCPUs (AMD EPYC).", "a search for a step's saddles with the learned potential PET-MAD (99 atoms): 1,733 s on 16 vCPUs (AMD EPYC).", "rev-vdW-DF2 search for a saddle and its ends in our DFT code, with the learned potential PET-MAD choosing the steps, 2 runs (99 atoms): 626 to 957 s each on 16 vCPUs (AMD EPYC).", "rev-vdW-DF2 relaxation of a slab in our DFT code (96 atoms): 43 s on 16 vCPUs (AMD EPYC).", "rev-vdW-DF2 single point on a slab in our DFT code, with a search for lower electronic states, 3 runs (96 to 99 atoms): 25 to 1,023 s each on 16 vCPUs (AMD EPYC, Intel Xeon).", "r²SCAN+rVV10 single point on a slab in our DFT code, with a search for lower electronic states, 2 runs (96 to 99 atoms): 137 to 345 s each on 16 vCPUs (AMD EPYC, Intel Xeon).", "optB88-vdW single point on a slab in our DFT code, with a search for lower electronic states, 2 runs (96 to 99 atoms): 42 to 99 s each on 16 vCPUs (AMD EPYC, Intel Xeon).", "RPBE single point on a slab in our DFT code, with a search for lower electronic states, 2 runs (96 to 99 atoms): 25 to 30 s each on 16 vCPUs (AMD EPYC).", "searches for saddles and their ends with a learned potential, and not DFT (99 atoms): 50 s on one shared H100.", "rev-vdW-DF2 force constants of an adsorbate by finite differences in our DFT code (99 atoms): 429 s on 16 vCPUs (AMD EPYC)."]}